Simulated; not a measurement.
{"film": "amorphous In–Ga–Zn oxide (In:Ga:Zn = 1:3:6)", "defect": "two H in an oxygen vacancy", "method": "Plane-wave PAW DFT in our DFT code, at the one k-point (¼, ¼, ¼) and at the film's own fixed lattice. r²SCAN found the structures, with the middle of a smooth cutoff at 330 eV in the searches and then at 540 eV. HSE06, DD-PBE0 and HISS are single points at those structures, at 510 eV. DD-PBE0 has 1/ε∞ = 0.288 of exact exchange, by the film's calculated ε∞, and HISS is a double range-separated hybrid. An even number of electrons was relaxed without spin, and then tested for a lower magnetic state in r²SCAN, but in the hybrids only at saddles with a narrow gap. \"HSE06, relaxed\" is no single point, but has each structure converged again in HSE06. At each charge DFT relaxed starting structures about the site, and for a full shell that stayed there a learned potential proposed more. The lowest form at the site was taken, which needn't be the lowest in the cell. Where hops were searched, it then settled, step by step, into any lower minimum that it reaches with its electrons kept, either over less than 0.2 eV or, if that minimum is no hop away, by a way no higher than its lowest hop. Values are for the settled form unless they say otherwise. At charge 0 only forms with both H on metals were searched, and others may lie lower. At +2, which was searched less widely, the pair is H₂, or one H on metal with a hydroxyl near it. A formation energy has the Fermi level at the conduction edge, counts O from ½O₂ and H from ½H₂ at rest, and has Kumagai and Oba's correction for a charge's images. A level (q/q′) is the Fermi level at which those charges tie. Levels are counted from the same method's conduction edge in the perfect cell, with its atoms at rest, so a negative one is in the gap and a positive one in the band. A hop moves an O or H by over 1.5 Å to another site, or changes what an H is bonded to. It keeps any trapped electrons at every minimum and saddle on its way, and in r²SCAN has a barrier back of at least 0.15 eV. Its barrier is r²SCAN's highest saddle over the start, with no zero-point energy or correction for images. Where it has several, those within 0.1 eV of that one were tested too, and some lower ones, as where its prefactor is large. Its rate adds the waiting time over any of them that lengthens the wait by a quarter or more in some method. An untested one may still be the slowest. A rate is along that one way, and counts no time in any minimum but the start. A hop's end may fall further. A single hop may be undone, so these aren't the activation energies of diffusion. Rates are from harmonic transition-state theory with quantum modes and no thermal expansion, times Skodje and Truhlar's tunnelling factor for a parabolic barrier. A prefactor is one saddle's rate divided by exp(−barrier/kT), so it includes the zero-point energy, which the barrier leaves out. Every method's rate has r²SCAN's prefactor, in which any other mode within 15 cm⁻¹ of zero counts as 15. A site that has no such form, as one that traps nothing, has no value. A hop is a site's lowest of its sort in r²SCAN, even where the defect would sooner ionise. A site has no value where none of that sort was converged, and may have none where its search suggests a lower one, so those that have one needn't be typical. Nor has it one in a method in which the hop is shallow, with a filled level at its start or a counted saddle over the conduction edge or within 0.3 eV of it. Two sites of a cell that give the same values, as where they lead to one form, count once. Each quantity is over the sites that have it in all the methods shown, and a method that lacks over a fifth of its sites isn't shown. Sites are grouped by the metals about the vacant site, the hydroxyl's O or the hydride, and for a level about the O that was taken out.", "film's_making": "The film is modelled by 8 cubic, periodic and stoichiometric cells of 154 atoms, with no surface and no hydrogen of their own. A learned potential cooled each from a melt, at 10 K/ps from 1,900 to 700 K, at no pressure. r²SCAN relaxed the cells to zero pressure, though a cube keeps a shear stress of about 1 GPa, and aged them: it put a vacancy (neutral, and +2) or a proton at each O, or a hydride beside each metal atom, relaxed, undid that and relaxed again, and kept any form that was over 0.04 eV lower with no O–O or metal–metal bond. A wider search can still find lower ones. A sputtered or ALD film isn't made so, and its structure may differ.", "known_errors": {"levels": "At 34 sites r²SCAN's search was repeated with twice the effort and another seed. Of their 60 forms, 49 kept their energy within 0.05 eV. Seven came out lower, by up to 0.4 eV (about 30% of r²SCAN's gap), and four higher, by up to 0.75. Forms in five compositions were relaxed again in cells eight times as large, in r²SCAN at the lower cutoff and with no new search. Some bare vacancies then gave their electrons to the band, and fell by 0.4 to 1.5 eV (30% of r²SCAN's gap or more), so the small cell can hold forms that a film wouldn't. They were all three neutral ones whose filled level lay within 0.3 eV of the conduction edge, three of 13 from there to 0.7, and seven of nine at +1 within 0.6, but none of 13 deeper forms. With electrons kept at the defect, 39 levels moved by 0.05 eV (root mean square; 4% of that gap), and 81 formation energies by 0.06, but 20 others, in which more than five atoms move over 0.5 Å, by 0.18 (15%). At the same structures, 16 r²SCAN levels differed in VASP by 0.04 eV, and 40 formation energies by 0.07 (root mean squares; 3 and 5% of the gap). From each method's conduction edge, 29 levels lay on average 0.57 eV higher in r²SCAN than in the RPA with G₀W₀'s edge, and 0.40 higher in HSE06 (19 and 14% of G₀W₀'s gap). DD-PBE0's and HISS's differed from the RPA's by 2 and 5% of it (root mean squares), though their gaps are 17% wider.", "hops": "At 34 sites r²SCAN's search was repeated with twice the effort and another seed. Of their 50 lowest barriers, 37 stayed within 0.05 eV. The rest moved by a median of 24%, and three several-fold, mostly as the defect began in another form. At the full cutoff and with opposite finite differences, 12 hops' r²SCAN prefactors moved by 0.08 of a decade (root mean square; 20%), but the harmonic approximation itself wasn't tested. Converged again in cells eight times as large, in r²SCAN at the lower cutoff, 61 barriers moved by 0.10 eV (root mean square; 12% of their mean), and most where the defect rearranges the film widely. Nine more had saddles whose filled level lay over r²SCAN's conduction edge or within 0.3 eV of it, and at least four of those ionised. Even with their electrons kept at the defect, the nine fell by 25% on average (17% in HSE06 at those structures), and two by over 75%. At the same structures, 31 r²SCAN barriers differed in VASP by 0.05 eV (root mean square; 6%). Against the RPA at the same structures, 36 barriers of defects with H were on average 12% lower in r²SCAN, and 7 to 8% in HSE06 and DD-PBE0, while HISS's scattered by 12%. For 24 of bare vacancies, the root mean square difference was 5% in HSE06 and DD-PBE0, 10% in r²SCAN and 14% in HISS."}, "lab_check": {"levels": "We found no measured thermodynamic level or formation energy of this defect in an amorphous film, so those and their trends with composition are unchecked. HSE06's gap of amorphous InGaZnO₄ is 21% under measured ones, and DD-PBE0's and HISS's are 8 to 9% over.", "hops": "We found no measured barrier or rate that is known to be this defect's, so these values are unchecked. Models of films' anneals and transistors' drift that were built on like calculations have missed their tests against measurements."}, "density_g/cm³": 5.44, "sites": "8 in 8 cells, each chosen at random, apart from its cell's others", "of_which_are_in_a_lower_form_of_their_cell,_to_which_the_defect_led,_and_needn't_be_typical": 1, "mean_gap_eV": {"r²SCAN": 1.42, "HSE06": 2.6, "DD-PBE0": 3.68, "HISS": 3.5, "HSE06, relaxed": 2.64}, "sites_that_trap_no_further_electrons_in_r²SCAN,_which_alone_searched_them": 0, "other_sites_by_their_stable_charge_at_the_conduction_edge,_before_any_hop": {"r²SCAN": {"+2": 8}, "HSE06": {"+2": 7, "0": 1}, "DD-PBE0": {"0": 7, "+2": 1}, "HISS": {"0": 7, "+2": 1}, "HSE06, relaxed": {"+2": 6, "0": 1}}, "the level (+2/0) from the conduction edge, in eV": {"sites": 7, "mean": {"r²SCAN": 0.48, "HSE06": 0.25, "DD-PBE0": -0.2, "HISS": -0.13, "HSE06, relaxed": 0.23}, "standard_deviation": {"r²SCAN": 0.16, "HSE06": 0.17, "DD-PBE0": 0.17, "HISS": 0.16, "HSE06, relaxed": 0.17}, "least": {"r²SCAN": 0.23, "HSE06": -0.01, "DD-PBE0": -0.47, "HISS": -0.4, "HSE06, relaxed": -0.04}, "most": {"r²SCAN": 0.73, "HSE06": 0.5, "DD-PBE0": 0.04, "HISS": 0.1, "HSE06, relaxed": 0.48}}, "the level (+2/0) from the conduction edge once each charge has made the most downhill of its lowest few hops, if any, in eV": {"sites": 7, "mean": {"r²SCAN": 0.4, "HSE06": 0.17, "DD-PBE0": -0.28, "HISS": -0.2, "HSE06, relaxed": 0.15}, "standard_deviation": {"r²SCAN": 0.12, "HSE06": 0.14, "DD-PBE0": 0.15, "HISS": 0.16, "HSE06, relaxed": 0.14}, "least": {"r²SCAN": 0.23, "HSE06": -0.01, "DD-PBE0": -0.47, "HISS": -0.42, "HSE06, relaxed": -0.04}, "most": {"r²SCAN": 0.55, "HSE06": 0.33, "DD-PBE0": -0.13, "HISS": -0.05, "HSE06, relaxed": 0.3}}, "the formation energy at charge +2, in eV": {"sites": 7, "mean": {"r²SCAN": 2.87, "HSE06": 3.2, "DD-PBE0": 4.11, "HISS": 4.12, "HSE06, relaxed": 3.23}, "standard_deviation": {"r²SCAN": 0.14, "HSE06": 0.19, "DD-PBE0": 0.19, "HISS": 0.22, "HSE06, relaxed": 0.18}, "least": {"r²SCAN": 2.62, "HSE06": 2.86, "DD-PBE0": 3.77, "HISS": 3.76, "HSE06, relaxed": 2.91}, "most": {"r²SCAN": 3.06, "HSE06": 3.46, "DD-PBE0": 4.4, "HISS": 4.45, "HSE06, relaxed": 3.49}}, "the formation energy at charge 0, in eV": {"sites": 8, "mean": {"r²SCAN": 3.81, "HSE06": 3.69, "DD-PBE0": 3.7, "HISS": 3.84, "HSE06, relaxed": 3.69}, "standard_deviation": {"r²SCAN": 0.36, "HSE06": 0.38, "DD-PBE0": 0.4, "HISS": 0.42, "HSE06, relaxed": 0.38}, "least": {"r²SCAN": 3.36, "HSE06": 3.19, "DD-PBE0": 3.15, "HISS": 3.21, "HSE06, relaxed": 3.18}, "most": {"r²SCAN": 4.52, "HSE06": 4.46, "DD-PBE0": 4.49, "HISS": 4.66, "HSE06, relaxed": 4.46}}, "the energy of filling the same site's vacancy from H₂, from charge 0 to 0, for each H and with electrons at the conduction edge, in eV": {"sites": 7, "mean": {"r²SCAN": 0.03, "HSE06": 0.06, "DD-PBE0": 0.02, "HISS": -0.09, "HSE06, relaxed": 0.06}, "standard_deviation": {"r²SCAN": 0.23, "HSE06": 0.24, "DD-PBE0": 0.25, "HISS": 0.27, "HSE06, relaxed": 0.24}, "least": {"r²SCAN": -0.3, "HSE06": -0.32, "DD-PBE0": -0.38, "HISS": -0.53, "HSE06, relaxed": -0.32}, "most": {"r²SCAN": 0.38, "HSE06": 0.41, "DD-PBE0": 0.39, "HISS": 0.31, "HSE06, relaxed": 0.42}}, "the energy of filling the same site's vacancy from H₂, from charge +2 to 0, for each H and with electrons at the conduction edge, in eV": {"sites": 7, "mean": {"r²SCAN": 0.04, "HSE06": -0.18, "DD-PBE0": -0.65, "HISS": -0.59, "HSE06, relaxed": -0.2}, "standard_deviation": {"r²SCAN": 0.26, "HSE06": 0.28, "DD-PBE0": 0.28, "HISS": 0.3, "HSE06, relaxed": 0.27}, "least": {"r²SCAN": -0.41, "HSE06": -0.64, "DD-PBE0": -1.11, "HISS": -1.03, "HSE06, relaxed": -0.66}, "most": {"r²SCAN": 0.38, "HSE06": 0.17, "DD-PBE0": -0.28, "HISS": -0.14, "HSE06, relaxed": 0.15}}, "the barrier of the lowest hop found at charge 0 (from two H on metals to one H on metal and a hydroxyl), in eV": {"sites": 7, "mean": {"r²SCAN": 1.16, "HSE06": 1.21, "DD-PBE0": 1.26, "HISS": 1.43, "HSE06, relaxed": 1.21}, "standard_deviation": {"r²SCAN": 0.37, "HSE06": 0.41, "DD-PBE0": 0.43, "HISS": 0.49, "HSE06, relaxed": 0.41}, "least": {"r²SCAN": 0.72, "HSE06": 0.72, "DD-PBE0": 0.72, "HISS": 0.71, "HSE06, relaxed": 0.72}, "most": {"r²SCAN": 1.71, "HSE06": 1.8, "DD-PBE0": 1.87, "HISS": 2.1, "HSE06, relaxed": 1.8}}, "log10 of the rate per second of the lowest hop found at charge 0 (from two H on metals to one H on metal and a hydroxyl), at 100 °C": {"sites": 7, "mean": {"r²SCAN": -1.1, "HSE06": -1.7, "DD-PBE0": -2.4, "HISS": -4.6, "HSE06, relaxed": -1.7}, "standard_deviation": {"r²SCAN": 4.5, "HSE06": 5.1, "DD-PBE0": 5.3, "HISS": 6.2, "HSE06, relaxed": 5.0}}, "log10 of the rate per second of the lowest hop found at charge 0 (from two H on metals to one H on metal and a hydroxyl), at 250 °C": {"sites": 7, "mean": {"r²SCAN": 3.0, "HSE06": 2.5, "DD-PBE0": 2.0, "HISS": 0.4, "HSE06, relaxed": 2.5}, "standard_deviation": {"r²SCAN": 3.2, "HSE06": 3.6, "DD-PBE0": 3.7, "HISS": 4.4, "HSE06, relaxed": 3.5}}, "log10 of the rate per second of the lowest hop found at charge 0 (from two H on metals to one H on metal and a hydroxyl), at 400 °C": {"sites": 7, "mean": {"r²SCAN": 5.3, "HSE06": 4.9, "DD-PBE0": 4.5, "HISS": 3.3, "HSE06, relaxed": 4.9}, "standard_deviation": {"r²SCAN": 2.5, "HSE06": 2.7, "DD-PBE0": 2.9, "HISS": 3.4, "HSE06, relaxed": 2.7}}, "the barrier of the lowest hop found at charge 0 (H moves among the metals), in eV": {"sites": 8, "mean": {"r²SCAN": 0.75, "HSE06": 0.8, "DD-PBE0": 0.82, "HISS": 0.88, "HSE06, relaxed": 0.8}, "standard_deviation": {"r²SCAN": 0.28, "HSE06": 0.3, "DD-PBE0": 0.31, "HISS": 0.31, "HSE06, relaxed": 0.3}, "least": {"r²SCAN": 0.42, "HSE06": 0.43, "DD-PBE0": 0.44, "HISS": 0.55, "HSE06, relaxed": 0.43}, "most": {"r²SCAN": 1.27, "HSE06": 1.26, "DD-PBE0": 1.27, "HISS": 1.36, "HSE06, relaxed": 1.26}}, "log10 of the rate per second of the lowest hop found at charge 0 (H moves among the metals), at 100 °C": {"sites": 8, "mean": {"r²SCAN": 3.3, "HSE06": 2.7, "DD-PBE0": 2.5, "HISS": 1.6, "HSE06, relaxed": 2.7}, "standard_deviation": {"r²SCAN": 3.7, "HSE06": 3.8, "DD-PBE0": 3.9, "HISS": 3.9, "HSE06, relaxed": 3.8}}, "log10 of the rate per second of the lowest hop found at charge 0 (H moves among the metals), at 250 °C": {"sites": 8, "mean": {"r²SCAN": 6.1, "HSE06": 5.7, "DD-PBE0": 5.5, "HISS": 4.9, "HSE06, relaxed": 5.7}, "standard_deviation": {"r²SCAN": 2.7, "HSE06": 2.7, "DD-PBE0": 2.8, "HISS": 2.7, "HSE06, relaxed": 2.7}}, "log10 of the rate per second of the lowest hop found at charge 0 (H moves among the metals), at 400 °C": {"sites": 8, "mean": {"r²SCAN": 7.7, "HSE06": 7.4, "DD-PBE0": 7.2, "HISS": 6.8, "HSE06, relaxed": 7.4}, "standard_deviation": {"r²SCAN": 2.1, "HSE06": 2.1, "DD-PBE0": 2.1, "HISS": 2.1, "HSE06, relaxed": 2.1}}, "the barrier of the lowest hop found at charge 0 (from two H on metals to H₂), in eV": {"sites": 7, "mean": {"HSE06": 1.23, "DD-PBE0": 1.29, "HISS": 1.44, "HSE06, relaxed": 1.23}, "standard_deviation": {"HSE06": 0.36, "DD-PBE0": 0.37, "HISS": 0.38, "HSE06, relaxed": 0.36}, "least": {"HSE06": 0.77, "DD-PBE0": 0.82, "HISS": 0.98, "HSE06, relaxed": 0.77}, "most": {"HSE06": 1.81, "DD-PBE0": 1.9, "HISS": 2.12, "HSE06, relaxed": 1.8}, "note": "In r²SCAN the hop is shallow at 2 of them, where a larger cell would probably lower its barrier."}, "log10 of the rate per second of the lowest hop found at charge 0 (from two H on metals to H₂), at 100 °C": {"sites": 7, "mean": {"HSE06": -2.5, "DD-PBE0": -3.3, "HISS": -5.4, "HSE06, relaxed": -2.5}, "standard_deviation": {"HSE06": 4.5, "DD-PBE0": 4.6, "HISS": 4.6, "HSE06, relaxed": 4.5}}, "log10 of the rate per second of the lowest hop found at charge 0 (from two H on metals to H₂), at 250 °C": {"sites": 7, "mean": {"HSE06": 2.0, "DD-PBE0": 1.4, "HISS": 0.0, "HSE06, relaxed": 2.0}, "standard_deviation": {"HSE06": 3.2, "DD-PBE0": 3.2, "HISS": 3.2, "HSE06, relaxed": 3.1}}, "log10 of the rate per second of the lowest hop found at charge 0 (from two H on metals to H₂), at 400 °C": {"sites": 7, "mean": {"HSE06": 4.5, "DD-PBE0": 4.1, "HISS": 2.9, "HSE06, relaxed": 4.5}, "standard_deviation": {"HSE06": 2.4, "DD-PBE0": 2.4, "HISS": 2.4, "HSE06, relaxed": 2.4}}}